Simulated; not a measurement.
{"material": "amorphous SiO₂/largely crystalline HfO₂ with an oxide layer of 75% B and 25% La", "family": "dipole layers between amorphous silica and largely crystalline hafnia", "design": {"dopant": "B", "codopant": "La", "share": 25}, "added_cations_1e14_per_cm2": {"B": 5.44, "La": 1.81}, "method": "Learned potentials made this structure. NEP89 quenched the two films, and PET-MAD relaxed them, and then, with every mass set to 25 u, melted the middle of the stack at 5000 K, held it at 3200 K for 4.5 ps, cooled it to 1400 K in 9 ps and then to 100 K, and relaxed it. r²SCAN at 500 eV (PAW, Γ point, dipole correction) then relaxed it for up to 12 steps, towards 0.12 eV/Å. Atoms tagged 0 stayed where the potentials put them, and those tagged 2 moved as one body. The undoped stacks' and crystalline oxides' values were calculated beforehand in the DFT code, with the same PAW files. A threshold shift is the vacuum step of a blank, which is the same stack with a layer of HfO₂, less this stack's.", "check_against_measurements": "This method missed its check: for six elements, differences between mean shifts were 0.32 V off, where 0.25 was allowed and predicting no change gives 0.44. That supports a large change's direction, and not its size. The other quantities are unchecked.", "limits": "There is no silicon channel, gate metal or fixed charge, and the layer was put at the interface by hand. The potentials have no explicit long-range electrostatics. PET-MAD's energies favour large dipoles more than r²SCAN's do, so it probably exaggerates differences between layers. The slab's free faces can set its gap. The melt's height is fixed by an assumed volume for each oxide, which the added thickness mostly repeats.", "note": "This is one small glass. Its step scatters from glass to glass by 0.6 to 1.2 V, depending on the layer, so only the mean of many is a prediction. A state's shares are as the DFT code divides it among the atoms, and another division would give other shares.", "zero_of_the_shifts": "The blank only adds HfO₂ to HfO₂, which should shift nothing, yet its vacuum step lies 0.26 ± 0.05 V from that of the stack with no layer, for an unknown cause. So the zero of these shifts is unsure by about that much, and those from the blank were mostly more negative than the measured ones.", "threshold_shift_of_all_cells_V": {"mean": -0.348, "standard_error": 0.078, "cells": 126, "mean_from_the_stack_with_no_layer": -0.085}, "r2SCAN": {"vacuum_step_hafnia_less_silica_eV": -1.558, "slab_gap_eV": 3.977, "highest_filled_state_shares": {"O": 0.95, "Si": 0.0, "Hf": 0.03, "La": 0.0, "B": 0.02}, "lowest_empty_state_shares": {"O": 0.39, "Si": 0.0, "Hf": 0.61, "La": 0.0, "B": 0.0}, "threshold_shift_V": -0.233, "largest_force_left_eV_per_angstrom": 0.063, "dopants": {"B": {"effective_coordination_number": 3.13, "oxygen_bond_angstrom": 1.395, "share_of_its_oxygens_on_Si": 0.12, "share_of_its_oxygens_on_Hf": 0.71}, "La": {"effective_coordination_number": 4.08, "oxygen_bond_angstrom": 2.381, "share_of_its_oxygens_on_Si": 0.45, "share_of_its_oxygens_on_Hf": 0.45}}, "Si_O_Si_bridges": 45, "oxygens_on_one_Si": 6, "O_O_bonds": 0}, "structure_from_the_learned_potentials": {"cell_angstrom": [10.5, 10.5, 29.0], "elements": "O O Si O Si O Si O O O O Si O Si O O Si O O O O O O Si O O O O Si O O O Si Si Si O O Si O O Si O Si O O Si Si O O Si O Si Si O Si Si O O O O O O O O O O O Si O O Si Si Hf O O Hf O Hf Hf O O O O O O Hf O Hf O O O O O Hf Hf O Hf Hf O O Hf Hf O O Hf Hf Hf O O Hf O Hf O O O O O O Hf Hf O O O Hf O Hf O O O O O O O O O O O O Hf O O O Hf Hf O La B O O O O O O B La B B O O B B O O O", "tags": "11100011000100101010111111001111011110100100110001010000101110011011010122222211221222221121222212211121121121211122221212121121112111112112112111111111111111111111", "positions_angstrom": [[7.13, 2.623, 10.567], [3.454, 5.501, 10.408], [0.366, 6.22, 10.784], [10.055, 2.446, 9.073], [4.059, 4.326, 6.122], [10.076, 6.903, 7.914], [3.029, 6.28, 11.792], [7.892, 8.964, 15.243], [9.13, 8.247, 6.036], [6.52, 6.773, 7.877], [8.006, 0.011, 5.968], [4.414, 8.747, 10.628], [5.602, 4.932, 6.057], [1.937, 6.441, 5.815], [1.134, 7.318, 9.845], [5.473, 0.71, 6.705], [7.587, 5.295, 12.265], [7.048, 4.171, 8.109], [7.184, 6.89, 12.31], [9.766, 10.467, 7.821], [9.37, 0.436, 10.328], [5.503, 7.836, 9.895], [3.61, 9.544, 9.456], [3.023, 0.564, 9.467], [5.038, 3.798, 9.626], [9.614, 6.929, 11.432], [3.003, 5.303, 5.277], [2.064, 6.485, 7.44], [9.775, 9.411, 13.256], [6.564, 4.122, 12.732], [2.162, 3.425, 9.542], [3.385, 6.018, 13.376], [3.913, 1.186, 6.549], [8.257, 7.79, 11.478], [6.672, 3.938, 9.699], [5.126, 9.82, 11.6], [1.449, 6.002, 11.916], [9.46, 9.825, 6.331], [7.456, 5.102, 10.583], [7.665, 1.368, 8.162], [1.809, 9.397, 6.072], [8.044, 8.052, 9.906], [6.841, 5.403, 7.054], [6.835, 9.361, 8.081], [8.508, 9.145, 12.294], [0.599, 3.262, 10.026], [6.793, 7.977, 8.936], [0.389, 10.054, 5.547], [3.007, 0.001, 5.839], [4.486, 0.786, 11.982], [3.948, 2.685, 5.83], [3.539, 4.313, 9.26], [1.074, 7.456, 8.275], [0.328, 6.162, 5.51], [9.141, 1.09, 8.837], [9.542, 6.713, 6.388], [8.903, 5.172, 13.269], [3.537, 4.511, 7.603], [3.892, 1.378, 10.569], [5.68, 1.679, 12.571], [0.009, 4.768, 10.16], [3.166, 1.264, 7.994], [1.465, 8.93, 7.635], [0.513, 2.326, 11.403], [3.457, 7.822, 11.541], [2.218, 7.992, 5.31], [0.402, 10.259, 12.387], [6.95, 2.588, 12.219], [8.254, 5.712, 6.274], [1.487, 0.418, 9.977], [6.946, 0.243, 7.211], [0.312, 0.709, 11.058], [9.838, 8.798, 23.286], [2.834, 2.301, 21.717], [8.083, 4.705, 23.713], [8.087, 0.89, 22.198], [9.832, 2.303, 21.714], [4.585, 0.89, 22.201], [9.913, 6.232, 14.822], [8.114, 1.147, 20.095], [2.835, 7.548, 21.701], [1.086, 9.942, 23.718], [1.549, 8.964, 16.675], [8.089, 9.947, 23.719], [9.836, 5.021, 21.898], [6.337, 8.799, 23.29], [6.335, 10.275, 21.908], [1.088, 6.136, 22.181], [5.39, 4.028, 19.427], [9.132, 4.487, 15.939], [4.583, 9.946, 23.723], [9.744, 9.01, 17.987], [9.841, 7.549, 21.698], [2.837, 3.554, 23.299], [6.336, 3.557, 23.294], [8.084, 2.261, 23.67], [2.595, 2.497, 19.587], [9.834, 3.555, 23.296], [9.838, 10.275, 21.902], [8.294, 6.893, 16.199], [4.64, 10.326, 18.171], [6.42, 2.375, 19.609], [4.587, 2.259, 23.674], [8.127, 3.443, 18.83], [6.515, 7.438, 19.362], [1.086, 0.89, 22.196], [9.803, 2.442, 19.626], [1.263, 6.392, 20.004], [1.086, 7.5, 23.657], [9.752, 7.637, 19.588], [1.086, 4.699, 23.714], [1.313, 5.342, 18.101], [2.841, 9.874, 18.902], [0.928, 8.844, 19.796], [6.336, 5.022, 21.893], [8.089, 7.506, 23.652], [6.331, 2.301, 21.714], [2.838, 5.019, 21.9], [2.804, 7.923, 19.599], [8.087, 6.139, 22.179], [2.271, 1.668, 17.738], [4.588, 4.703, 23.715], [4.5, 6.194, 19.962], [2.836, 8.797, 23.289], [1.083, 1.183, 20.093], [8.193, 10.332, 18.293], [1.082, 2.256, 23.671], [4.869, 8.634, 19.25], [8.205, 0.595, 16.318], [4.272, 10.206, 16.322], [6.338, 7.552, 21.7], [3.175, 4.447, 18.934], [2.613, 7.301, 15.255], [0.662, 6.669, 16.535], [9.903, 1.088, 18.183], [0.84, 3.673, 19.414], [4.59, 7.506, 23.652], [9.842, 5.887, 18.448], [8.216, 5.176, 17.613], [2.836, 10.274, 21.905], [8.083, 6.326, 20.119], [4.452, 1.427, 19.847], [4.586, 6.138, 22.179], [0.95, 10.171, 18.228], [1.451, 3.733, 16.795], [2.664, 9.973, 14.805], [2.395, 6.236, 14.357], [10.309, 8.072, 13.975], [9.397, 0.039, 14.391], [1.245, 1.629, 15.603], [6.501, 6.037, 17.962], [8.002, 8.853, 19.768], [3.333, 0.622, 13.054], [1.66, 2.394, 16.654], [9.719, 2.64, 14.568], [1.815, 7.53, 16.511], [8.436, 10.219, 15.352], [2.589, 7.02, 17.774], [1.232, 5.516, 14.385], [7.704, 8.125, 16.324], [4.386, 4.924, 19.393], [6.374, 0.916, 18.235], [7.057, 8.614, 17.451], [8.282, 2.15, 12.981]]}, "structure_after_r2SCAN": {"cell_angstrom": [10.5, 10.5, 29.0], "elements": "O O Si O Si O Si O O O O Si O Si O O Si O O O O O O Si O O O O Si O O O Si Si Si O O Si O O Si O Si O O Si Si O O Si O Si Si O Si Si O O O O O O O O O O O Si O O Si Si Hf O O Hf O Hf Hf O O O O O O Hf O Hf O O O O O Hf Hf O Hf Hf O O Hf Hf O O Hf Hf Hf O O Hf O Hf O O O O O O Hf Hf O O O Hf O Hf O O O O O O O O O O O O Hf O O O Hf Hf O La B O O O O O O B La B B O O B B O O O", "tags": "11100011000100101010111111001111011110100100110001010000101110011011010122222211221222221121222212211121121121211122221212121121112111112112112111111111111111111111", "positions_angstrom": [[7.142, 2.598, 10.533], [3.445, 5.494, 10.34], [0.373, 6.237, 10.751], [10.055, 2.446, 9.073], [4.059, 4.326, 6.122], [10.076, 6.903, 7.914], [3.043, 6.196, 11.753], [7.834, 8.74, 15.004], [9.13, 8.247, 6.036], [6.52, 6.773, 7.877], [8.006, 0.011, 5.968], [4.408, 8.717, 10.661], [5.602, 4.932, 6.057], [1.937, 6.441, 5.815], [1.155, 7.344, 9.84], [5.473, 0.71, 6.705], [7.592, 5.244, 12.179], [7.048, 4.171, 8.109], [7.21, 6.843, 12.294], [9.766, 10.467, 7.821], [9.382, 0.433, 10.32], [5.512, 7.841, 9.911], [3.581, 9.507, 9.498], [3.049, 0.551, 9.468], [5.026, 3.75, 9.61], [9.624, 6.943, 11.389], [3.003, 5.303, 5.277], [2.064, 6.485, 7.44], [9.756, 9.382, 13.218], [6.588, 4.078, 12.691], [2.162, 3.397, 9.531], [3.372, 5.703, 13.275], [3.913, 1.186, 6.549], [8.254, 7.767, 11.452], [6.654, 3.9, 9.674], [5.089, 9.79, 11.651], [1.448, 6.044, 11.89], [9.46, 9.825, 6.331], [7.415, 5.094, 10.522], [7.665, 1.368, 8.162], [1.809, 9.397, 6.072], [8.053, 8.031, 9.883], [6.841, 5.403, 7.054], [6.835, 9.361, 8.081], [8.501, 9.136, 12.238], [0.603, 3.268, 10.008], [6.793, 7.977, 8.936], [0.389, 10.054, 5.547], [3.007, 0.001, 5.839], [4.497, 0.79, 11.984], [3.948, 2.685, 5.83], [3.539, 4.277, 9.239], [1.074, 7.456, 8.275], [0.328, 6.162, 5.51], [9.141, 1.09, 8.837], [9.542, 6.713, 6.388], [8.977, 5.077, 13.05], [3.537, 4.511, 7.603], [3.958, 1.358, 10.537], [5.733, 1.634, 12.558], [0.032, 4.779, 10.132], [3.166, 1.264, 7.994], [1.465, 8.93, 7.635], [0.51, 2.343, 11.411], [3.499, 7.753, 11.606], [2.218, 7.992, 5.31], [0.397, 10.273, 12.386], [7.001, 2.545, 12.193], [8.254, 5.712, 6.274], [1.509, 0.451, 9.986], [6.946, 0.243, 7.211], [0.318, 0.712, 11.046], [9.687, 8.522, 23.026], [2.683, 2.025, 21.458], [7.932, 4.429, 23.453], [7.935, 0.615, 21.938], [9.681, 2.027, 21.455], [4.434, 0.615, 21.941], [9.865, 6.144, 14.655], [7.977, 0.882, 19.845], [2.683, 7.273, 21.441], [0.935, 9.667, 23.458], [1.484, 8.712, 16.442], [7.938, 9.671, 23.459], [9.685, 4.746, 21.638], [6.185, 8.524, 23.03], [6.183, 10.0, 21.649], [0.936, 5.861, 21.921], [5.234, 3.747, 19.139], [9.166, 4.304, 15.644], [4.431, 9.67, 23.464], [9.606, 8.73, 17.729], [9.69, 7.273, 21.438], [2.685, 3.278, 23.039], [6.184, 3.282, 23.034], [7.932, 1.985, 23.41], [2.457, 2.235, 19.349], [9.683, 3.279, 23.037], [9.686, 10.0, 21.642], [8.189, 6.647, 15.926], [4.462, 10.062, 17.94], [6.274, 2.108, 19.356], [4.436, 1.983, 23.414], [7.99, 3.145, 18.524], [6.369, 7.142, 19.066], [0.935, 0.614, 21.937], [9.657, 2.153, 19.351], [1.108, 6.097, 19.742], [0.935, 7.225, 23.397], [9.598, 7.348, 19.319], [0.935, 4.423, 23.454], [1.164, 5.049, 17.854], [2.689, 9.584, 18.696], [0.775, 8.548, 19.538], [6.185, 4.746, 21.633], [7.938, 7.231, 23.392], [6.18, 2.026, 21.454], [2.686, 4.743, 21.64], [2.672, 7.643, 19.352], [7.935, 5.864, 21.919], [2.207, 1.377, 17.515], [4.436, 4.428, 23.455], [4.36, 5.91, 19.696], [2.684, 8.522, 23.029], [0.939, 0.918, 19.836], [8.038, 10.056, 18.059], [0.93, 1.98, 23.411], [4.731, 8.356, 18.999], [7.882, 0.309, 16.184], [4.155, 9.93, 16.084], [6.187, 7.276, 21.44], [3.016, 4.18, 18.676], [2.515, 7.016, 15.058], [0.55, 6.459, 16.331], [9.773, 0.802, 17.921], [0.688, 3.394, 19.147], [4.438, 7.23, 23.392], [9.675, 5.588, 18.176], [8.098, 4.857, 17.279], [2.685, 9.998, 21.645], [7.932, 6.044, 19.873], [4.296, 1.157, 19.634], [4.435, 5.862, 21.92], [0.814, 9.882, 17.981], [1.342, 3.42, 16.546], [2.613, 9.7, 14.523], [2.326, 5.916, 14.211], [10.351, 8.023, 13.859], [9.312, -0.043, 14.361], [1.273, 1.335, 15.34], [6.407, 5.734, 17.682], [7.855, 8.549, 19.513], [3.292, 0.684, 13.006], [1.62, 2.087, 16.418], [10.114, 2.746, 14.131], [1.742, 7.283, 16.305], [8.279, 10.039, 15.195], [2.479, 6.736, 17.539], [1.166, 5.178, 14.228], [7.594, 7.882, 16.065], [4.234, 4.648, 19.119], [6.198, 0.616, 18.059], [6.922, 8.319, 17.19], [8.37, 2.128, 12.886]]}, "run_times": ["melt and quench of 2 cells with the learned potential PET-MAD, 64 runs (164 atoms): 2,804 to 8,060 s each on 4 vCPUs (AMD EPYC, Intel Xeon).", "r²SCAN relaxation, 128 runs (164 atoms): 140 to 1,223 s each on 16 vCPUs (AMD EPYC, Intel Xeon).", "HSE06 single point, 4 runs (164 atoms): 433 to 554 s each on 16 vCPUs (AMD EPYC)."]}